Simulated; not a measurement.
{"formula": "Rb2MgThTe4", "space_group": "P2/m", "property": "electric field gradients and quadrupole couplings", "method": {"name": "r²SCAN+rVV10", "program": "dft", "known_error": "In our tests on 74 crystals, 83 quadrupole couplings of various elements lay typically 10% from the measured ones, and within 25% four times in five, though small ones can be far off."}, "notes": ["The gradients are for atoms at rest. Vzz is the tensor's principal value of largest size. A coupling is the size of eQVzz/h, for the isotope's tabulated quadrupole moment Q (Stone, IAEA, INDC(NDS)-0833, 2021). A site's number counts its element's sites in the structure's order.", "Spin–orbit coupling is left out, which can move the gradients at and beside Th and Te. In our tests it moved some heavy elements' by next to nothing, and Bi's in Bi₂Se₃ by over half.", "We haven't compared a gradient at Th with measurement, so the known error doesn't cover it.", "The remaining notes are on the crystal's structure and ground state.", "The gap in r²SCAN+rVV10 is typically 20 to 30% too narrow, by our tests.", "With spin–orbit coupling a gap in r²SCAN+rVV10 is usually too narrow, so it needn't be nearer the real one than the gap without."], "structure": {"cell": {"a": 7.736, "b": 4.538, "c": 8.853, "beta": 107.66}, "sites": [["Rb", "1a", 0, 0, 0], ["Rb", "1e", 0.5, 0.5, 0], ["Mg", "1f", 0, 0.5, 0.5], ["Th", "1g", 0.5, 0, 0.5], ["Te", "2m", 0.2235, 0, 0.6934], ["Te", "2n", 0.2602, 0.5, 0.2933]], "relaxed_in": "r²SCAN+rVV10", "starting_structure": "a calculated one from the Alexandria database"}, "values": {"sites": {"Rb1": {"Vzz_1e21_V_per_m2": -3.75, "asymmetry": 0.05, "isotope": "87Rb", "quadrupole_coupling_size_MHz": 12.1, "highest_NQR_line_MHz": 6.06}, "Rb2": {"Vzz_1e21_V_per_m2": -3.64, "asymmetry": 0.12, "isotope": "87Rb", "quadrupole_coupling_size_MHz": 11.8, "highest_NQR_line_MHz": 5.89}, "Mg": {"Vzz_1e21_V_per_m2": 0.59, "asymmetry": 0.43, "Vzz_axis": "towards a neighbouring Te", "isotope": "25Mg", "quadrupole_coupling_size_MHz": 2.85, "highest_NQR_line_MHz": 0.828}, "Th": {"Vzz_1e21_V_per_m2": -10.0, "asymmetry": 0.44, "isotope": "229Th", "quadrupole_coupling_size_MHz": 753, "highest_NQR_line_MHz": 218}, "Te1": {"Vzz_1e21_V_per_m2": -8.2, "asymmetry": 0.54}, "Te2": {"Vzz_1e21_V_per_m2": 1.91, "asymmetry": 0.09}}}, "ground_state": {"method": "r²SCAN+rVV10", "program": "dft", "energy_above_hull_meV_per_atom": 32, "magnetic_order": "none"}, "run_times": {"this_property": ["r²SCAN+rVV10 single point with electric field gradients (8 atoms, 140 k-points): 12 s on 4 vCPUs (AMD EPYC)."]}}